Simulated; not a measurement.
{"formula": "V5Al", "space_group": "Cmmm", "property": "Bader charges", "method": {"name": "r²SCAN, with Bader's analysis of the density", "program": "our DFT code", "known_error": "In our tests on over 100 crystals, our DFT code's and VASP's mean charges of an element differed by 0.01 e in the median, and by about 0.3 e at most, in perchlorates, where our DFT code's match a calculation with all the electrons."}, "notes": ["Sites are numbered by element in the order of the structure's list, and are given only where an element's atoms differ by 0.05 e or more.", "A Bader charge is not an oxidation state: in a salt it's usually smaller, and in an alloy it also counts how the atoms share the space.", "Our own script averages the atoms' charges, and gives any maximum of the density on a bond between two like atoms of a non-metal or metalloid to those atoms.", "Electrons between the atoms, as in an electride, count as an atom's unless the density has a maximum there.", "The remaining notes are on the crystal's structure and ground state.", "r²SCAN's large moments on V made several metals' volumes over 5% too large in our tests."], "caution": "The crystal's structure or ground state is in some doubt; see the notes after the results.", "values": {"mean_charges_e": {"V": 0.06, "Al": -0.3}, "charges_of_unlike_sites_e": {"V1": 0.0, "V2": 0.08, "V3": 0.07}, "mean_basin_volumes_Å3": {"V": 13.7, "Al": 15.2}}, "structure": {"cell": {"a": 4.317, "b": 12.662, "c": 3.062}, "sites": [["V", "2a", 0, 0, 0], ["V", "4i", 0, 0.3234, 0], ["V", "4j", 0, 0.1627, 0.5], ["Al", "2c", 0.5, 0, 0.5]], "relaxed_in": "r²SCAN", "starting_structure": "a calculated one from the Open Quantum Materials Database"}, "ground_state": {"method": "r²SCAN", "program": "our DFT code", "energy_above_hull_meV_per_atom": 32, "magnetic_order": "antiferromagnetic"}, "notes_on_the_results": {"notes": ["The remaining notes are on the crystal's structure and ground state.", "Only some starts reach its moments, and DFT often gives such a metal moments that the real one lacks, so this one's may not be real."]}, "run_times": {"this_property": ["Our DFT code, r²SCAN single point with Bader charges (12 atoms, 540 k-points, spin-polarised): 45 s on 16 vCPUs (AMD EPYC)."]}}